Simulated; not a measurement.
{"series": "A free film of a compound in the phase rock salt (Fm-3m) with (100) faces, 8 layers of cations thick, in a 2×2 cell, at its crystal's own lattice, with 4 × (H2O taken up) on each face of the cell", "what_changes": "the compound", "about": "These values are gathered from the members' own records, and the series may have further members that aren't given here. A pair of members is compared in the methods that have both. The methods disagree on it if two put it in opposite orders, each by more than any stated margin, and it's otherwise too close to tell if one is within that margin. Signs are counted likewise. A percentage is null where the mean size is within the margin. Agreement between methods doesn't show that they're right.", "quantities": [{"quantity": "the mean surface energy of its two faces, against free H2O at 0 K, in J/m²", "methods_and_checks": ["Single points, in VASP unless another code is named, on r²SCAN+rVV10 structures that the learned potential PET-MAD searched, at 0 K with static nuclei. One-shot HSE06 is HSE06's energy and levels on r²SCAN+rVV10's orbitals, without self-consistency. r²SCAN+rVV10's adsorption energies of water, with no vibrations, against 10 heats measured on oxides' powders: 39% off on average (our mark is 25%), and 10 are too large in size; the changes between them are 59% off (mark 50%), and 26 of 33 go the right way. This missed our marks. r²SCAN+rVV10's adsorption energies of water and ammonia, with no vibrations, against 6 from thermal desorption off single faces of TiO2 and MgO: 24% off on average (our mark is 25%), and 5 are too large in size; the changes between them are 40% off (mark 50%), and 6 of 6 go the right way. This met our marks. r²SCAN+rVV10's surface energies with water, against 7 measured on powders: 62% off on average (our mark is 25%), and 0 are too large in size; the changes between them are 92% off (mark 50%), and 13 of 17 go the right way. This missed our marks. A search with twice the effort, from another seed, found a lower form, by over 0.02 J/m², in 3 of 34 films with an ending or moved ions that keep their phase. The largest gain was 0.09 J/m², or 8% of their mean surface energy. The records give the forms so found, but a film with no such start may have missed as much."], "members": [{"member": "ZnO", "r²SCAN+rVV10": -0.553, "r²SCAN": -0.56, "PBEsol": -0.645, "LDA": -1.129, "one-shot HSE06": -0.387}, {"member": "MgO", "r²SCAN+rVV10": -0.515, "r²SCAN": -0.473, "PBEsol": -0.545, "LDA": -0.98, "one-shot HSE06": -0.274}], "agreement": {"margin": 0.02, "all methods": {"on_each_member's_sign": {"agree": 2, "disagree": 0}, "on_each_pair's_order": {"agree": 1, "disagree": 0}}, "r²SCAN against r²SCAN+rVV10": {"on_each_member's_sign": {"agree": 2, "disagree": 0}, "on_each_pair's_order": {"agree": 1, "disagree": 0}, "mean_difference": 0.0175, "mean_absolute_difference_as_percent_of_the_mean_size": 4.6, "mean_absolute_difference_in_changes_between_members_as_percent_of_their_mean_size": 128.9}, "PBEsol against r²SCAN+rVV10": {"on_each_member's_sign": {"agree": 2, "disagree": 0}, "on_each_pair's_order": {"agree": 1, "disagree": 0}, "mean_difference": -0.061, "mean_absolute_difference_as_percent_of_the_mean_size": 11.4, "mean_absolute_difference_in_changes_between_members_as_percent_of_their_mean_size": 163.2}, "LDA against r²SCAN+rVV10": {"on_each_member's_sign": {"agree": 2, "disagree": 0}, "on_each_pair's_order": {"agree": 1, "disagree": 0}, "mean_difference": -0.52, "mean_absolute_difference_as_percent_of_the_mean_size": 97.5, "mean_absolute_difference_in_changes_between_members_as_percent_of_their_mean_size": 292.1}, "one-shot HSE06 against r²SCAN+rVV10": {"on_each_member's_sign": {"agree": 2, "disagree": 0}, "on_each_pair's_order": {"agree": 1, "disagree": 0}, "mean_difference": 0.204, "mean_absolute_difference_as_percent_of_the_mean_size": 38.1, "mean_absolute_difference_in_changes_between_members_as_percent_of_their_mean_size": 197.4}}}, {"quantity": "the film's energy over the compound's usual crystal, against free H2O at 0 K, in meV per cation", "methods_and_checks": ["Single points, in VASP unless another code is named, on r²SCAN+rVV10 structures that the learned potential PET-MAD searched, at 0 K with static nuclei. One-shot HSE06 is HSE06's energy and levels on r²SCAN+rVV10's orbitals, without self-consistency. r²SCAN+rVV10's adsorption energies of water, with no vibrations, against 10 heats measured on oxides' powders: 39% off on average (our mark is 25%), and 10 are too large in size; the changes between them are 59% off (mark 50%), and 26 of 33 go the right way. This missed our marks. r²SCAN+rVV10's adsorption energies of water and ammonia, with no vibrations, against 6 from thermal desorption off single faces of TiO2 and MgO: 24% off on average (our mark is 25%), and 5 are too large in size; the changes between them are 40% off (mark 50%), and 6 of 6 go the right way. This met our marks. r²SCAN+rVV10's surface energies with water, against 7 measured on powders: 62% off on average (our mark is 25%), and 0 are too large in size; the changes between them are 92% off (mark 50%), and 13 of 17 go the right way. This missed our marks. A search with twice the effort, from another seed, found a lower form, by over 0.02 J/m², in 3 of 34 films with an ending or moved ions that keep their phase. The largest gain was 0.09 J/m², or 8% of their mean surface energy. The records give the forms so found, but a film with no such start may have missed as much."], "members": [{"member": "ZnO", "r²SCAN+rVV10": 69.6, "r²SCAN": 124.1, "PBEsol": 135.2, "LDA": 56.8, "one-shot HSE06": 201.9}, {"member": "MgO", "r²SCAN+rVV10": -70.4, "r²SCAN": -64.7, "PBEsol": -74.5, "LDA": -134.1, "one-shot HSE06": -37.4}], "agreement": {"margin": 3.0, "all methods": {"on_each_member's_sign": {"agree": 2, "disagree": 0}, "on_each_pair's_order": {"agree": 1, "disagree": 0}}, "r²SCAN against r²SCAN+rVV10": {"on_each_member's_sign": {"agree": 2, "disagree": 0}, "on_each_pair's_order": {"agree": 1, "disagree": 0}, "mean_difference": 30.1, "mean_absolute_difference_as_percent_of_the_mean_size": 43.0, "mean_absolute_difference_in_changes_between_members_as_percent_of_their_mean_size": 34.9}, "PBEsol against r²SCAN+rVV10": {"on_each_member's_sign": {"agree": 2, "disagree": 0}, "on_each_pair's_order": {"agree": 1, "disagree": 0}, "mean_difference": 30.8, "mean_absolute_difference_as_percent_of_the_mean_size": 49.8, "mean_absolute_difference_in_changes_between_members_as_percent_of_their_mean_size": 49.8}, "LDA against r²SCAN+rVV10": {"on_each_member's_sign": {"agree": 2, "disagree": 0}, "on_each_pair's_order": {"agree": 1, "disagree": 0}, "mean_difference": -38.2, "mean_absolute_difference_as_percent_of_the_mean_size": 54.6, "mean_absolute_difference_in_changes_between_members_as_percent_of_their_mean_size": 36.4}, "one-shot HSE06 against r²SCAN+rVV10": {"on_each_member's_sign": {"agree": 2, "disagree": 0}, "on_each_pair's_order": {"agree": 1, "disagree": 0}, "mean_difference": 82.7, "mean_absolute_difference_as_percent_of_the_mean_size": 118.1, "mean_absolute_difference_in_changes_between_members_as_percent_of_their_mean_size": 70.9}}}, {"quantity": "the film's gap, in eV", "methods_and_checks": ["Single points, in VASP unless another code is named, on r²SCAN+rVV10 structures that the learned potential PET-MAD searched, at 0 K with static nuclei. One-shot HSE06 is HSE06's energy and levels on r²SCAN+rVV10's orbitals, without self-consistency. The crystals' ionisation energies in HSE06, one-shot or self-consistent, against 9 from photoemission on oxides and GaN: 7% off on average (our mark is 10%), and 3 are too large in size; the changes between them are 71% off (mark 50%), and 24 of 27 go the right way. This missed our marks. A search with twice the effort, from another seed, found a lower form, by over 0.02 J/m², in 3 of 34 films with an ending or moved ions that keep their phase. The largest gain was 0.09 J/m², or 8% of their mean surface energy. The records give the forms so found, but a film with no such start may have missed as much. With hydrogen on the faces, the levels depend on which of several nearly tied arrangements is lowest. In 33 of our first 94 watered films with several forms, those within 0.1 eV of each other differed by over 0.5 eV in the vacuum's step, and by up to 1.9 eV, or 30% of an ionisation energy. One-shot gaps are wider than self-consistent ones by 10% in TiO2, 32% in CeO2, and within 5% of them in our other compounds that had both."], "members": [{"member": "ZnO", "r²SCAN+rVV10": 1.74, "one-shot HSE06": 2.95}, {"member": "MgO", "r²SCAN+rVV10": 3.94, "one-shot HSE06": 4.81}], "agreement": {"margin": 0.05, "one-shot HSE06 against r²SCAN+rVV10": {"on_each_member's_sign": {"agree": 2, "disagree": 0}, "on_each_pair's_order": {"agree": 1, "disagree": 0}, "mean_difference": 1.04, "mean_absolute_difference_as_percent_of_the_mean_size": 36.6, "mean_absolute_difference_in_changes_between_members_as_percent_of_their_mean_size": 15.5}}}, {"quantity": "the crystal's ionisation energy through the film's faces, as their mean, in eV", "methods_and_checks": ["Single points, in VASP unless another code is named, on r²SCAN+rVV10 structures that the learned potential PET-MAD searched, at 0 K with static nuclei. One-shot HSE06 is HSE06's energy and levels on r²SCAN+rVV10's orbitals, without self-consistency. The crystals' ionisation energies in HSE06, one-shot or self-consistent, against 9 from photoemission on oxides and GaN: 7% off on average (our mark is 10%), and 3 are too large in size; the changes between them are 71% off (mark 50%), and 24 of 27 go the right way. This missed our marks. A search with twice the effort, from another seed, found a lower form, by over 0.02 J/m², in 3 of 34 films with an ending or moved ions that keep their phase. The largest gain was 0.09 J/m², or 8% of their mean surface energy. The records give the forms so found, but a film with no such start may have missed as much. With hydrogen on the faces, the levels depend on which of several nearly tied arrangements is lowest. In 33 of our first 94 watered films with several forms, those within 0.1 eV of each other differed by over 0.5 eV in the vacuum's step, and by up to 1.9 eV, or 30% of an ionisation energy. One-shot gaps are wider than self-consistent ones by 10% in TiO2, 32% in CeO2, and within 5% of them in our other compounds that had both."], "members": [{"member": "ZnO", "r²SCAN+rVV10": 5.83, "one-shot HSE06": 6.84}, {"member": "MgO", "r²SCAN+rVV10": 4.98, "one-shot HSE06": 5.76}], "agreement": {"margin": 0.05, "one-shot HSE06 against r²SCAN+rVV10": {"on_each_member's_sign": {"agree": 2, "disagree": 0}, "on_each_pair's_order": {"agree": 1, "disagree": 0}, "mean_difference": 0.895, "mean_absolute_difference_as_percent_of_the_mean_size": 16.6, "mean_absolute_difference_in_changes_between_members_as_percent_of_their_mean_size": 27.1}}}, {"quantity": "the energy of the change from the bare film, against free H2O at 0 K, in eV for each (H2O taken up)", "methods_and_checks": ["Single points, in VASP unless another code is named, on r²SCAN+rVV10 structures that the learned potential PET-MAD searched, at 0 K with static nuclei. One-shot HSE06 is HSE06's energy and levels on r²SCAN+rVV10's orbitals, without self-consistency. r²SCAN+rVV10's adsorption energies of water, with no vibrations, against 10 heats measured on oxides' powders: 39% off on average (our mark is 25%), and 10 are too large in size; the changes between them are 59% off (mark 50%), and 26 of 33 go the right way. This missed our marks. r²SCAN+rVV10's adsorption energies of water and ammonia, with no vibrations, against 6 from thermal desorption off single faces of TiO2 and MgO: 24% off on average (our mark is 25%), and 5 are too large in size; the changes between them are 40% off (mark 50%), and 6 of 6 go the right way. This met our marks. r²SCAN+rVV10's surface energies with water, against 7 measured on powders: 62% off on average (our mark is 25%), and 0 are too large in size; the changes between them are 92% off (mark 50%), and 13 of 17 go the right way. This missed our marks. A search with twice the effort, from another seed, found a lower form, by over 0.02 J/m², in 3 of 34 films with an ending or moved ions that keep their phase. The largest gain was 0.09 J/m², or 8% of their mean surface energy. The records give the forms so found, but a film with no such start may have missed as much."], "members": [{"member": "ZnO", "r²SCAN+rVV10": -0.927, "r²SCAN": -0.783, "PBEsol": -0.782, "LDA": -1.187, "one-shot HSE06": -0.59}, {"member": "MgO", "r²SCAN+rVV10": -0.984, "r²SCAN": -0.859, "PBEsol": -0.845, "LDA": -1.189, "one-shot HSE06": -0.686}], "agreement": {"margin": 0.03, "all methods": {"on_each_member's_sign": {"agree": 2, "disagree": 0}, "on_each_pair's_order": {"agree": 0, "disagree": 0, "too_close_to_tell": 1}}, "r²SCAN against r²SCAN+rVV10": {"on_each_member's_sign": {"agree": 2, "disagree": 0}, "on_each_pair's_order": {"agree": 1, "disagree": 0}, "mean_difference": 0.135, "mean_absolute_difference_as_percent_of_the_mean_size": 14.1, "mean_absolute_difference_in_changes_between_members_as_percent_of_their_mean_size": 33.3}, "PBEsol against r²SCAN+rVV10": {"on_each_member's_sign": {"agree": 2, "disagree": 0}, "on_each_pair's_order": {"agree": 1, "disagree": 0}, "mean_difference": 0.142, "mean_absolute_difference_as_percent_of_the_mean_size": 14.9, "mean_absolute_difference_in_changes_between_members_as_percent_of_their_mean_size": 10.5}, "LDA against r²SCAN+rVV10": {"on_each_member's_sign": {"agree": 2, "disagree": 0}, "on_each_pair's_order": {"agree": 0, "disagree": 0, "too_close_to_tell": 1}, "mean_difference": -0.233, "mean_absolute_difference_as_percent_of_the_mean_size": 24.3, "mean_absolute_difference_in_changes_between_members_as_percent_of_their_mean_size": 96.5}, "one-shot HSE06 against r²SCAN+rVV10": {"on_each_member's_sign": {"agree": 2, "disagree": 0}, "on_each_pair's_order": {"agree": 1, "disagree": 0}, "mean_difference": 0.318, "mean_absolute_difference_as_percent_of_the_mean_size": 33.2, "mean_absolute_difference_in_changes_between_members_as_percent_of_their_mean_size": 68.4}}}, {"quantity": "the mean surface stress, in N/m", "methods_and_checks": ["Single points, in VASP unless another code is named, on r²SCAN+rVV10 structures that the learned potential PET-MAD searched, at 0 K with static nuclei. One-shot HSE06 is HSE06's energy and levels on r²SCAN+rVV10's orbitals, without self-consistency. It hasn't been checked against measurements. A search with twice the effort, from another seed, found a lower form, by over 0.02 J/m², in 3 of 34 films with an ending or moved ions that keep their phase. The largest gain was 0.09 J/m², or 8% of their mean surface energy. The records give the forms so found, but a film with no such start may have missed as much."], "members": [{"member": "ZnO", "r²SCAN+rVV10": -0.11}, {"member": "MgO", "r²SCAN+rVV10": 1.35}]}]}